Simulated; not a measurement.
{"formula": "MnCo2", "space_group": "P-3m1", "property": "relaxed structure and formation energy", "method": {"name": "r²SCAN", "program": "dft", "known_error": "On magnetic metals in our tests, it missed measured formation enthalpies by 0.08 eV per atom and volumes by 2% on average. Its competing phases and elements may have used one too. Put on one zero, their energies agreed within 0.13 meV per atom in nine of ten, but about one magnetic run in fifty ended in another state."}, "notes": ["A learned potential took the relaxation's first steps, and DFT finished it. No distortion of lower symmetry was looked for, except any that an order of spins or orbitals brings, so the crystal may be unstable against one.", "The hull is built from a list of measured and predicted phases of these elements, in the same method. Most of those were relaxed by a learned potential and then loosely by DFT, which in a few left the potential's cell as it was.", "In our tests the cohesive energies of 22 transition metals missed by 0.4 eV per atom on average, and a compound carries its elements' errors in proportion.", "The states at the Fermi level are averaged over about 0.1 eV.", "The formation energy is relative to antiferromagnetic δ-Mn (lower in r²SCAN than its usual form) and ferromagnetic fcc Co (lower in r²SCAN than its usual form).", "r²SCAN puts the magnetic metals Cr, Fe and Co too low in energy beside many of their compounds, so one that has been made can seem unstable, most of all where that element is among its competing phases. In our tests, the formation energies of CoSb, Co₂P, Zr₂Co, HfCo₂, FeGe, FeSi and Cr₃Si lay about 0.1 to 0.2 eV per atom above measured ones, but those of Pt's alloys with Cr or Fe (CrPt₃, FePt, FePt₃ and Fe₃Pt) lay about as far below.", "r²SCAN can give a metal moments that are too large, or that the real one lacks, and can choose the wrong order.", "r²SCAN's large moments on Mn made several metals' volumes over 5% too large in our tests."], "structure": {"cell": {"a": 4.022, "c": 2.535}, "sites": [["Mn", "1a", 0, 0, 0], ["Co", "2d", "1/3", "2/3", 0.3563]], "relaxed_in": "r²SCAN", "before_relaxation": {"source": "a calculated one from the Alexandria database", "space_group": "P-3m1", "cell": {"a": 4.022, "c": 2.501}, "sites": [["Mn", "1a", 0, 0, 0], ["Co", "2d", "1/3", "2/3", 0.3391]]}}, "values": {"formation_energy_eV_per_atom": -0.042, "energy_above_hull_meV_per_atom": 108, "cohesive_energy_eV_per_atom": 4.27, "band_gap_eV": 0.0, "states_at_fermi_level_per_eV_per_atom": 0.59, "unenhanced_sommerfeld_coefficient_mJ_per_K2_per_mol_of_atoms": 1.39, "density_g_per_cm3": 8.08, "volume_Å3_per_atom": 11.84, "magnetic_order": "ferromagnetic", "kind_of_order_is_decided_in_this_method": true, "net_moment_μB_per_formula_unit": 7.22, "dimensions_of_bonding": 3, "is_polar": false, "nearest_neighbours_Å": {"Co–Co": 2.43, "Mn–Co": 2.49}, "neighbours": {"Mn": "12 Co (6 at 2.49 and 6 at 2.84 Å) and 2 Mn at 2.54 Å", "Co": "5 Co (3 at 2.43 and 2 at 2.54 Å) and 6 Mn (3 at 2.49 and 3 at 2.84 Å)"}, "lowest_mixture_of_other_formulas": [{"formula": "Mn2Co", "space_group": "I4/mmm", "share_of_atoms": 0.5, "formation_energy_eV_per_atom": -0.227, "structure_is_from": "our own calculations"}, {"formula": "Co", "share_of_atoms": 0.5}], "energy_above_that_mixture_meV_per_atom": 71}, "notes_on_the_results": {"notes": ["The crystal lies 108 meV per atom above another structure of this formula, one from our own calculations in space group Cmmm. That structure has a formation energy of −0.151 eV per atom and 11.6 Å³ per atom, and is listed with 6 atoms in its primitive cell. On its own mesh of k-points, that structure's gap is zero in r²SCAN."]}, "run_times": {"relaxation_and_ground_state": ["The learned potential PET-OMat, first guess at the structure, which DFT may not use (3 atoms): 8 s on 4 vCPUs (AMD EPYC).", "r²SCAN single point, 7 runs (spin-polarised): from 6 s (3 atoms, 243 k-points) to 14 s (3 atoms, 1,600 k-points, light settings) on 4 vCPUs (AMD EPYC), summing to 62 s.", "r²SCAN single point, 7 runs (spin-polarised): from 4 s (6 atoms, 800 k-points, light settings) to 19 s (12 atoms, 768 k-points, light settings) on 16 vCPUs (AMD EPYC), summing to 68 s.", "r²SCAN relaxation (3 atoms, 1,125 k-points, spin-polarised, 7 steps): 14 s on 4 vCPUs (AMD EPYC).", "r²SCAN relaxation, 4 runs (spin-polarised): from 13 s (6 atoms, 486 k-points, 13 steps) to 50 s (12 atoms, 288 k-points, 10 steps) on 16 vCPUs (AMD EPYC), summing to 93 s.", "r²SCAN single point with band energies (3 atoms, 6,561 k-points, bands at 642 k-points, spin-polarised): 11 s on 16 vCPUs (AMD EPYC).", "Together these used 51 vCPU-minutes."]}}